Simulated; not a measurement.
{"formula": "K4NpO2(SO4)2Cl", "space_group": "P2/c", "property": "electric field gradients and quadrupole couplings", "method": {"name": "r²SCAN+U (U = 1 eV on Np)", "program": "dft", "known_error": "In our tests on 74 crystals, none a known magnet or with a U, 83 quadrupole couplings lay typically 10% from the measured ones, but small ones can be far off, and in four salts with nearly degenerate d orbitals Fe's Mössbauer splittings were mostly 1.6 to 3 times too large."}, "notes": ["The gradients are for atoms at rest. Vzz is the tensor's principal value of largest size. A coupling is the size of eQVzz/h, for the isotope's tabulated quadrupole moment Q (Stone, IAEA, INDC(NDS)-0833, 2021). A site's number counts its element's sites in the structure's order.", "Spin–orbit coupling is left out, which can move the gradients at and beside Np. In our tests it moved some heavy elements' by next to nothing, and Bi's in Bi₂Se₃ by over half.", "The remaining notes are on the crystal's structure and ground state.", "The ground state's moments on neptunium are the spins alone, without the orbital moments that spin–orbit coupling brings. The real moments on neptunium, and their order, may be quite different, or they may vanish.", "r²SCAN+U can choose the wrong magnetic order, or give one to a crystal that really has none."], "caution": "Some of these results are doubtful; see the notes after them.", "values": {"sites": {"K1": {"Vzz_1e21_V_per_m2": -1.47, "asymmetry": 0.74, "isotope": "39K", "quadrupole_coupling_size_MHz": 2.14, "highest_NQR_line_MHz": 1.16}, "K2": {"Vzz_1e21_V_per_m2": 0.81, "asymmetry": 0.86, "isotope": "39K", "quadrupole_coupling_size_MHz": 1.18, "highest_NQR_line_MHz": 0.658}, "Np": {"Vzz_1e21_V_per_m2": null}, "S": {"Vzz_1e21_V_per_m2": 2.38, "asymmetry": 0.74, "isotope": "33S", "quadrupole_coupling_size_MHz": 3.99, "highest_NQR_line_MHz": 2.17}, "Cl": {"Vzz_1e21_V_per_m2": -0.66, "asymmetry": 0.68, "Vzz_axis": "at 51° to its shortest bond (to K)", "isotope": "35Cl", "quadrupole_coupling_size_MHz": 1.3, "highest_NQR_line_MHz": 0.698}, "O1": {"Vzz_1e21_V_per_m2": 13.3, "asymmetry": 0.23, "isotope": "17O", "quadrupole_coupling_size_MHz": 8.22, "highest_NQR_line_MHz": 2.44}, "O2": {"Vzz_1e21_V_per_m2": 2.21, "asymmetry": 0.14, "isotope": "17O", "quadrupole_coupling_size_MHz": 1.37, "highest_NQR_line_MHz": 0.409}, "O3": {"Vzz_1e21_V_per_m2": 12.9, "asymmetry": 0.1, "isotope": "17O", "quadrupole_coupling_size_MHz": 7.96, "highest_NQR_line_MHz": 2.38}, "O4": {"Vzz_1e21_V_per_m2": 12.8, "asymmetry": 0.21, "isotope": "17O", "quadrupole_coupling_size_MHz": 7.89, "highest_NQR_line_MHz": 2.35}, "O5": {"Vzz_1e21_V_per_m2": 13.0, "asymmetry": 0.08, "isotope": "17O", "quadrupole_coupling_size_MHz": 8.07, "highest_NQR_line_MHz": 2.42}}}, "structure": {"cell": {"a": 10.029, "b": 4.532, "c": 15.547, "beta": 115.53}, "sites": [["K", "4g", 0.1654, 0.2339, 0.1062], ["K", "4g", 0.4352, 0.2289, 0.871], ["Np", "2e", 0, 0.7399, 0.25], ["S", "4g", 0.2033, 0.3465, 0.4318], ["Cl", "2f", 0.5, 0.2662, 0.25], ["O", "4g", 0.0849, 0.2317, 0.3388], ["O", "4g", 0.1529, 0.2613, 0.7159], ["O", "4g", 0.1708, 0.2568, 0.5113], ["O", "4g", 0.189, 0.3261, 0.9199], ["O", "4g", 0.3501, 0.2532, 0.4441]], "relaxed_in": "r²SCAN+U (U = 1 eV on Np)", "starting_structure": "a calculated one from the Materials Project"}, "ground_state": {"method": "r²SCAN+U", "program": "dft", "energy_above_hull_meV_per_atom": 0, "magnetic_order": "ferromagnetic", "kind_of_order_is_decided_in_this_method": false}, "notes_on_the_results": {"notes": ["In 10²¹ V/m², Vzz comes out as +51.0 (asymmetry 0.35) at Np. That isn't given as a value, since the f shell may be partly filled, and this calculation can't be relied on for which of its orbitals are filled.", "By Löwdin's projections, Cl's p orbital along the axis of Vzz holds 1.94 electrons, and the two across it 1.93 each on average. These counts move charge from anions to cations, so they compare only between sites with like neighbours, and to about 0.03 electron. In our tests an imbalance of under 0.2 electron followed the gradient poorly.", "The gradients are those of the magnetic state, whose order, uneven filling of the orbitals or slight distortion can give a site a gradient or an asymmetry that the structure's symmetry forbids. Where it makes a site's atoms differ, the largest is given. Vzz runs from −1.47 to −1.35 at K1 and from +0.78 to +0.81 at K2. An NQR line leaves out the hyperfine field of that order, which would split it.", "Where the asymmetry is near 1, Vzz's sign and axis say little.", "The remaining notes are on the crystal's structure and ground state.", "The magnetic order is undecided, since the lowest states are too close to rank with confidence.", "An order of the f orbitals shifts atoms by up to 0.03 Å, which is averaged out in the structure that is given.", "The electrons with a U may settle in several states, and this is the lowest that a search found in this cell."]}, "run_times": {"this_property": ["r²SCAN+U single point with electric field gradients (36 atoms, 60 k-points, spin-polarised): 1.7 min on 16 vCPUs (AMD EPYC).", "r²SCAN+U single point (36 atoms, 60 k-points, spin-polarised): 2.5 min on 16 vCPUs (AMD EPYC).", "Together these used 68 vCPU-minutes."]}}